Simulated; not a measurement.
{"formula": "CsBeAs", "space_group": "C2/m", "property": "band gap", "method": {"name": "HSE06, without phonons or spin–orbit coupling, but for the values that name the coupling", "program": "dft", "known_error": "In our tests on 150 semiconductors to which it gave 1 to 4 eV, HSE06 missed the measured gap by 0.3 eV on average, and was up to about 1 eV too narrow in ionic ones."}, "notes": ["HSE06's band edges were sought on its k-mesh, at points where the ground state's bands lie at or near their edges, and where its own levels pointed to a narrower gap. So a place that symmetry doesn't fix is usually taken from those bands, and is only rough.", "Coordinates of k are in the reciprocal axes of the conventional cell."], "values": {"band_gap_eV": 2.17, "gap_type": "indirect", "valence_top_at": "Γ", "conduction_bottom_at": "near k = (0.3, 0.5, 0.16)", "least_direct_gap_eV": 2.4, "least_direct_gap_at": "near k = (0.56, 0, −0.21)", "band_gap_with_spin_orbit_eV": 2.15}, "structure": {"cell": {"a": 13.997, "b": 3.86, "c": 6.611, "beta": 106.71}, "sites": [["Cs", "4i", 0.0904, 0, 0.3098], ["Be", "4i", 0.2164, 0, 0.923], ["As", "4i", 0.3572, 0, 0.1917]], "relaxed_in": "r²SCAN+rVV10", "starting_structure": "a calculated one from the Open Quantum Materials Database"}, "ground_state": {"method": "r²SCAN+rVV10", "program": "dft", "energy_above_hull_meV_per_atom": 0, "band_gap_eV": 1.81, "magnetic_order": "none"}, "notes_on_the_results": {"notes": ["The gap with spin–orbit coupling is HSE06's, less the 0.02 eV that the coupling takes from the gap in r²SCAN on this structure."]}, "run_times": {"this_property": ["HSE06 single point with band energies (6 atoms, 72 k-points, bands at 7 k-points): 11 s on 16 vCPUs (AMD EPYC).", "r²SCAN single point, 2 runs (6 atoms): 5 s (72 k-points) and 9 s (240 k-points) on 4 vCPUs (AMD EPYC).", "r²SCAN single point with band energies, 3 runs (6 atoms, 72 k-points): from 6 s (bands at 15 k-points) to 9 s (bands at 132 k-points) on 4 vCPUs (AMD EPYC), summing to 22 s.", "r²SCAN+SOC single point with band energies (6 atoms, 72 k-points, with a search for the band edges over many further k-points): 6 s on 16 vCPUs (AMD EPYC).", "Together these used 6.9 vCPU-minutes.", "Of these, the runs added for a study of the band edges with spin–orbit coupling (methods run: r²SCAN, r²SCAN+SOC) used 4.0 vCPU-minutes.", "A calculation may also rest on runs that weren't added for it."]}}